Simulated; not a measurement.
{"material": "amorphous B₅₀C₅₀ at 2.099 g/cm³", "nominal_atomic_percent": {"B": 50.0, "C": 50.0}, "how_its_cells_were_made": "Learned potentials (NEPs) cooled 6 melts of about 100 atoms (starting temperature 3000 to 3700 K) at 6.6 to 32 K/ps, at the stated density. Of several coolings of each, the amorphous one of lowest energy was annealed by the learned potential PET-MAD. The amorphous ones were 6 from NEP89. VASP, in r²SCAN+rVV10 without spin, then relaxed each glass's atoms at 0 K. Springs hindered gas molecules from forming while it was hot. The density is an input. So fast a quench leaves far more dangling bonds than a real film has, and the composition may really crystallise or unmix.", "cell": "Number 1 of 6. One cell's values scatter about the glass's.", "atoms_in_the_cell": {"B": 50, "C": 50}, "structure": {"method": "A learned potential's quench, last relaxed in r²SCAN+rVV10 by our DFT code.", "cubic_cell_side_angstrom": 9.665, "positions_angstrom": {"B": [[6.5, 8.49, 5.84], [8.73, 1.0, 3.35], [6.66, 4.59, 4.3], [3.46, 2.24, 4.9], [5.02, 0.31, 6.2], [4.53, 7.09, 2.29], [5.12, 0.77, 0.4], [4.97, 9.53, 3.98], [7.37, 1.08, 6.81], [3.26, 1.81, 0.33], [2.18, 9.34, 7.98], [5.94, 9.04, 0.98], [0.94, 2.11, 3.91], [3.95, 5.76, 8.1], [9.42, 3.63, 0.46], [4.26, 3.63, 9.25], [8.27, 8.49, 1.96], [3.97, 2.14, 2.92], [9.13, 9.22, 8.15], [7.69, 6.82, 7.0], [0.71, 7.01, 1.48], [8.74, 8.48, 4.84], [0.52, 8.4, 3.71], [8.34, 5.94, 2.34], [4.54, 5.41, 1.14], [8.53, 5.15, 8.6], [8.31, 3.0, 5.26], [0.58, 6.99, 8.55], [7.42, 1.3, 0.98], [4.25, 9.45, 1.64], [3.13, 4.47, 3.32], [2.58, 6.74, 3.6], [0.69, 5.67, 3.3], [9.38, 0.58, 5.66], [4.45, 7.26, 4.77], [2.13, 5.2, 0.1], [5.27, 4.72, 6.02], [7.65, 6.24, 4.51], [5.74, 2.79, 6.02], [4.48, 7.96, 9.28], [8.17, 2.84, 7.87], [2.0, 3.54, 1.62], [1.68, 0.6, 5.67], [6.72, 4.25, 0.07], [6.58, 8.81, 8.23], [8.33, 7.31, 9.51], [3.4, 1.8, 7.27], [2.34, 7.54, 8.88], [1.06, 1.9, 7.98], [1.19, 8.1, 6.43]], "C": [[8.77, 7.1, 1.34], [2.08, 0.95, 7.14], [2.86, 6.74, 7.59], [2.4, 7.13, 6.31], [6.12, 1.89, 0.25], [8.82, 0.59, 7.05], [7.51, 9.36, 0.89], [4.08, 3.39, 4.04], [0.84, 8.42, 7.93], [6.18, 6.54, 7.57], [5.25, 5.48, 7.23], [8.41, 1.88, 2.05], [1.23, 7.2, 2.98], [8.15, 4.41, 4.54], [1.29, 3.85, 0.12], [3.13, 2.56, 1.67], [2.15, 1.54, 4.59], [4.83, 8.0, 1.19], [6.4, 5.95, 3.46], [5.1, 8.68, 5.16], [9.26, 1.8, 7.85], [3.46, 0.33, 0.39], [3.85, 5.8, 2.76], [8.79, 6.48, 8.14], [9.16, 1.76, 4.65], [7.24, 2.6, 6.52], [5.66, 7.54, 8.37], [6.32, 9.66, 6.97], [1.55, 4.4, 2.96], [4.56, 0.68, 2.89], [8.91, 5.46, 3.78], [0.63, 8.92, 5.24], [4.47, 1.79, 6.12], [8.17, 3.89, 9.14], [7.74, 7.5, 5.57], [3.68, 5.08, 9.55], [7.91, 8.75, 9.12], [3.04, 6.86, 5.06], [6.88, 5.53, 2.17], [3.31, 8.94, 8.99], [8.75, 9.03, 3.32], [9.27, 2.97, 1.88], [5.37, 3.82, 4.85], [5.71, 3.16, 9.54], [5.06, 6.51, 3.56], [6.09, 5.2, 1.09], [0.79, 3.11, 2.76], [1.47, 6.62, 0.16], [1.84, 2.93, 8.8], [3.25, 2.7, 8.57]]}}, "density": {"method": "It's an input.", "g_per_cm3": 2.1}, "pressure": {"method": "The static pressure at that density, in r²SCAN+rVV10 by our DFT code.", "known_error": "It was within 1.5 GPa of VASP's in 19 films. It depends on the quench, and isn't a prediction of a deposited film's stress.", "gpa": -0.7}, "thermal_conductivity": {"method": "Calculated by the harmonic theory of Allen and Feldman, in r²SCAN+rVV10 without spin, by our plane-wave PAW DFT code. That relaxed the cell's atoms again at its volume, to 0.003 eV/Å, and found its force constants by perturbation theory, at 500 eV and the k-point (¼, ¼, ¼). They were interpolated to 4×4×4 wavevectors. The long-ranged forces of the Born charges are left out in this cell, where the filled and empty levels at that k-point, which may be a defect's, lie within 0.5 eV, and the levels there are smeared by 0.05 eV. A mode's diffusivity sums its couplings to the others by the heat flux, and we gave that sum's delta function a Gaussian's standard deviation of 2.3 meV, which is four spacings of the lower half of the modes. The modes have Bose–Einstein statistics, and the structure is frozen at every temperature. Anharmonicity, the long free paths of sound waves, any electrons' heat and a film's interfaces are left out.", "known_error": "It failed its check, and can read far too low. For 17 films of silicon nitride, silicon and carbon at room temperature, it gave a median 0.7 of the measured value, and 0.4 to 1.0 for eight in ten. It told them apart no better than one constant does. Hydrogenated silicon came out at a third of the measured value, and a bulk diamond-like carbon at under a tenth. Three carbon films read 0.8 to 1.5 at room temperature, and 0.4 to 0.9 at 100 K.", "cautions": ["Some of these results are doubtful; see the notes after them."], "at_300_k_w_per_m_k": 1.56, "along_x_y_and_z_at_300_k_w_per_m_k": [1.76, 1.36, 1.58], "by_temperature_w_per_m_k": {"100 K": 0.412, "150 K": 0.747, "200 K": 1.07, "250 K": 1.34, "300 K": 1.56, "400 K": 1.88, "500 K": 2.08, "600 K": 2.2}, "notes_on_the_results": {"cautions": ["In this cell, halving or doubling the Gaussian changes the value at 100 K by 17%."]}}, "run_times": ["r²SCAN+rVV10 relaxation, perturbation theory and Allen–Feldman sums in our DFT code (100 atoms): 341 s on 16 vCPUs (AMD EPYC)."]}